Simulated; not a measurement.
{"formula": "SrCeO2Br", "space_group": "Cmc2_1", "property": "Bader charges", "method": {"name": "r²SCAN+U (U = 1 eV on Ce), with Bader's analysis of the density", "program": "our DFT code", "known_error": "In our tests on over 100 crystals, our DFT code's and VASP's mean charges of an element differed by 0.01 e in the median, and by about 0.3 e at most, in perchlorates, where our DFT code's match a calculation with all the electrons."}, "notes": ["A Bader charge is not an oxidation state: in a salt it's usually smaller, and in an alloy it also counts how the atoms share the space.", "Our own script averages the atoms' charges, and gives any maximum of the density on a bond between two like atoms of a non-metal or metalloid to those atoms.", "The remaining notes are on the crystal's structure and ground state.", "An order of f orbitals can distort a crystal far more here than it really does.", "In our tests on UO₂, CeO₂ and CeF₃, the gap in r²SCAN+U was about 1 to 3 eV too narrow (against the measured gaps in Chen and Kaltsoyannis, J. Phys. Chem. C 126, 11426, 2022; Lukens et al., Chemical Science, 2023; and Itoh et al., Journal of Luminescence, 2009).", "r²SCAN+U can choose the wrong magnetic order, or give one to a crystal that really has none."], "caution": "The crystal's structure or ground state is in some doubt; see the notes after the results.", "structure": {"cell": {"a": 5.875, "b": 13.129, "c": 5.84}, "sites": [["Sr", "4a", 0, 0.089, 0], ["Ce", "4a", 0, 0.42, 0.0052], ["O", "8b", 0.2369, 0.4999, 0.2491], ["Br", "4a", 0, 0.2489, 0.477]], "relaxed_in": "r²SCAN+U (U = 1 eV on Ce)", "starting_structure": "a calculated one, made by putting other elements into a structure from the Materials Project or the Crystallography Open Database and relaxing it with the learned potential PET-OMat"}, "values": {"mean_charges_e": {"Sr": 1.59, "Ce": 2.01, "O": -1.38, "Br": -0.84}, "mean_basin_volumes_Å3": {"Sr": 18.9, "Ce": 21.5, "O": 15.4, "Br": 41.4}}, "ground_state": {"method": "r²SCAN+U", "program": "our DFT code", "energy_above_hull_meV_per_atom": 36, "magnetic_order": "ferromagnetic", "kind_of_order_is_decided_in_this_method": false}, "notes_on_the_results": {"notes": ["The remaining notes are on the crystal's structure and ground state.", "The crystal's relaxation began in space group Cmcm with 10 atoms in the primitive cell, and didn't keep that symmetry.", "The magnetic order is undecided, since the lowest states are too close to rank with confidence.", "The gap depends on the order: in r²SCAN+U and on the same k-points, another state, with opposed spins and no net moment, has a gap that is 0.06 eV wider."]}, "run_times": {"this_property": ["Our DFT code, r²SCAN+U single point with Bader charges (10 atoms, 270 k-points, spin-polarised): 54 s on 16 vCPUs (Intel Xeon)."]}}